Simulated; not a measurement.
{"formula": "BaAuNpO6", "space_group": "C2", "property": "effective masses", "method": {"name": "r²SCAN without spin–orbit coupling or phonons, as the bare bands' conductivity masses, averaged over each edge's carriers at 300 K", "program": "The DFT code and BoltzTraP2 26.3.1"}, "notes": ["A carrier's mass is the harmonic mean over directions.", "The distance to the next band is the least at one k-point, among the states within 0.1 eV of the edge.", "A density-of-states mass gives the effective density of states at 300 K, and can lie under the conductivity mass where a band isn't parabolic.", "Values are capped at 50 mₑ. A heavier mass is only rough, and the interpolation's noise can make it far too light.", "In reality an actinide's 5f bands are much changed by spin–orbit coupling and by correlation, which are left out, so the figures for any edge that is made of them are only a rough guide.", "Coordinates of k are in the reciprocal axes of the conventional cell.", "The remaining notes are on the crystal's structure and ground state.", "Where empty 5f levels set the gap, that in r²SCAN can be far narrower than a hybrid functional's, and we haven't tested it against measurement.", "With spin–orbit coupling a gap in r²SCAN is usually too narrow, so it needn't be nearer the real one than the gap without."], "caution": "Some of these results are doubtful; see the notes after them.", "structure": {"cell": {"a": 6.091, "b": 9.087, "c": 5.673, "beta": 95.1}, "sites": [["Ba", "2a", 0, 0, 0], ["Au", "2b", 0, 0.704, 0.5], ["Np", "2b", 0, 0.3661, 0.5], ["O", "4c", 0.1182, 0.239, 0.7397], ["O", "4c", 0.1335, 0.5358, 0.7003], ["O", "4c", 0.189, 0.8555, 0.6686]], "relaxed_in": "r²SCAN", "starting_structure": "a calculated one from the Alexandria database"}, "values": {"electron_mass_mₑ": 33, "electron_masses_by_direction_mₑ": {"along a": 17, "along b": 34, "normal to the ab plane": "over 50"}, "electron_density_of_states_mass_mₑ": 19, "effective_density_of_conduction_states_at_300_K_per_cm3": 2.1e+21, "conduction_bottom_at": "near k = (0.12, 0, 0.43)", "distance_to_the_next_conduction_band_eV": 0.42, "hole_mass_mₑ": 3.6, "hole_masses_by_direction_mₑ": {"along b": 2.2, "normal to the bc plane": 3.5, "along c": 10}, "hole_density_of_states_mass_mₑ": 5.5, "effective_density_of_valence_states_at_300_K_per_cm3": 3.3e+20, "valence_top_at": "near k = (0.12, 0, 0.43)", "distance_to_the_next_valence_band_eV": 0.02}, "ground_state": {"method": "r²SCAN", "program": "dft", "energy_above_hull_meV_per_atom": 162, "magnetic_order": "none"}, "notes_on_the_results": {"notes": ["Electrons, whose edge lies at a point near k = (0.12, 0, 0.43): 16.9 mₑ along a, 33.7 along b and 310 normal to the ab plane, with a harmonic mean of 32.6. Their density-of-states mass, with all bands and valleys, is 19.0 mₑ. At the edge's own wavevector, the next band lies 0.68 eV higher. Among the states within 0.1 eV of the edge, that vertical distance falls to about 0.42 eV.", "The gap of these bands, 0.95 eV, is well under HSE06's with spin–orbit coupling, 2.24, so their edges may be other states than the real ones, or have other shapes."], "on_the_method": {"known_error": "We have no test on bands as narrow as its electrons' and holes', whose masses depend strongly on the functional, and whose real carriers often hop as small polarons."}}, "run_times": {"this_property": ["r²SCAN single point with band energies, 3 runs (9 atoms, 150 k-points): from 40 s (bands at 1 k-point) to 70 s (bands at 103 k-points) on 4 vCPUs (Intel Xeon), summing to 3.0 min.", "r²SCAN single point with band energies, 3 runs (9 atoms, 150 k-points): from 28 s (bands at 320 k-points) to 60 s (bands at 294 k-points) on 16 vCPUs (Intel Xeon), summing to 2.0 min.", "BoltzTraP2, band interpolation and Boltzmann transport (9 atoms, 4 bands, 467 irreducible k-points): 6 s on 4 vCPUs (Intel Xeon).", "Together these used 45 vCPU-minutes."]}}